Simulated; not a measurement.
{"formula": "VO(AsO4)", "space_group": "Pnma", "property": "phonon spectrum", "method": {"name": "harmonic phonons by finite displacements in r²SCAN", "program": "Our DFT code for the forces and phonopy 4.13 for the interpolation, with our own scripts for the force constants and sums", "known_error": "In our tests of r²SCAN, 11 of 136 crystals with a measured structure had an imaginary mode, and in 7 crystals whose lowest mode was at 20i to 73i cm⁻¹, VASP's lay within 9 cm⁻¹ of it."}, "notes": ["The force constants are from frozen waves at 8 distinct wavevectors, on a superlattice that is at least 12 Å across.", "The LO–TO splitting is from Born charges and ε∞ found by perturbation theory in our DFT code with r²SCAN.", "The zone's boundary is listed only where a wave doubles the cell.", "The dispersion's lines are in the reciprocal axes of the conventional cell, and run from Γ up to the wave that doubles the primitive cell. A point with * is interpolated, which is least sure for the lowest branches, and can make a real mode imaginary. At ζ = 0 the longitudinal modes have their shift for that direction. A mode with * that lies below the lowest calculated one may be the interpolation's own error.", "A negative frequency is an imaginary one.", "Wavevectors q are in the reciprocal axes of the conventional cell.", "The remaining notes are on the crystal's structure and ground state.", "In our tests on thirteen oxides of pentavalent V, the gap in r²SCAN was from 13% narrower than the measured one to 30% wider, and more often wider."], "caution": "Some of these results are doubtful; see the notes after them.", "values": {"has_imaginary_modes": true, "most_imaginary_frequency_cm-1": -40, "most_imaginary_at": "Γ", "highest_frequency_cm-1": 1091, "optical_frequencies_at_gamma_cm-1": [-40, 61, 63, 91, 104, 104, 113, 119, 121, 133, 136, 137, 144, 146, 169, 175, 178, 191, 196, 204, 207, 218, 236, 251, 254, 266, 266, 267, 271, 276, 279, 283, 291, 313, 313, 315, 334, 352, 357, 369, 374, 388, 391, 393, 394, 397, 410, 412, 432, 455, 458, 458, 469, 472, 473, 474, 484, 512, 522, 532, 535, 740, 743, 764, 802, 802, 802, 802, 802, 804, 847, 903, 912, 940, 951, 952, 962, 1012, 1016, 1083, 1091], "frequencies_at_zone_boundary_cm-1": {"q = (0, 0, 1/2)": [-38, -38, 64, 64, 68, 68, 81, 81, 111, 111, 113, 113, 138, 138, 138, 138, 158, 158, 181, 181, 191, 191, 208, 208, 235, 235, 249, 249, 257, 257, 263, 263, 286, 286, 292, 292, 317, 317, 319, 319, 358, 358, 365, 365, 387, 387, 393, 393, 410, 410, 434, 434, 455, 455, 463, 463, 472, 472, 476, 476, 525, 525, 546, 546, 753, 753, 802, 802, 802, 802, 803, 803, 847, 847, 930, 930, 947, 947, 960, 960, 1014, 1014, 1088, 1088], "q = (1/2, 0, 1/2)": [-13, -13, 41, 41, 55, 55, 95, 95, 108, 108, 111, 111, 138, 138, 162, 162, 166, 166, 166, 166, 179, 179, 204, 204, 240, 240, 243, 243, 264, 264, 271, 271, 286, 286, 298, 298, 320, 320, 328, 328, 337, 337, 362, 362, 383, 383, 392, 392, 406, 406, 428, 428, 460, 460, 468, 468, 470, 470, 472, 472, 535, 535, 541, 541, 755, 755, 801, 801, 802, 802, 802, 802, 834, 834, 914, 914, 944, 944, 952, 952, 1060, 1060, 1070, 1070], "q = (1/2, 0, 0)": [-12, -12, 58, 58, 71, 71, 89, 89, 93, 93, 115, 115, 136, 136, 147, 147, 159, 159, 169, 169, 191, 191, 205, 205, 242, 242, 245, 245, 264, 264, 277, 277, 282, 282, 306, 306, 314, 314, 317, 317, 365, 365, 382, 382, 386, 386, 393, 393, 399, 399, 425, 425, 454, 454, 462, 462, 474, 474, 474, 474, 520, 520, 539, 539, 741, 741, 802, 802, 802, 802, 803, 803, 840, 840, 912, 912, 942, 942, 954, 954, 1058, 1058, 1078, 1078], "q = (0, 1/2, 1/2)": [55, 55, 64, 64, 91, 91, 118, 118, 129, 129, 139, 139, 154, 154, 157, 157, 172, 172, 187, 187, 193, 193, 218, 218, 219, 219, 235, 235, 257, 257, 260, 260, 304, 304, 318, 318, 321, 321, 338, 338, 366, 366, 371, 371, 374, 374, 379, 379, 389, 389, 390, 390, 433, 433, 445, 445, 505, 505, 509, 509, 525, 525, 549, 549, 749, 749, 761, 761, 806, 806, 807, 807, 921, 921, 925, 925, 950, 950, 967, 967, 1014, 1014, 1086, 1086], "q = (0, 1/2, 0)": [71, 71, 84, 84, 92, 92, 110, 110, 126, 126, 142, 142, 146, 146, 166, 166, 170, 170, 187, 187, 191, 191, 197, 197, 221, 221, 228, 228, 260, 260, 278, 278, 299, 299, 306, 306, 327, 327, 337, 337, 356, 356, 368, 368, 377, 377, 379, 379, 404, 404, 421, 421, 430, 430, 436, 436, 499, 499, 517, 517, 530, 530, 540, 540, 751, 751, 757, 757, 806, 806, 807, 807, 919, 919, 937, 937, 942, 942, 972, 972, 1014, 1014, 1086, 1086], "q = (1/2, 1/2, 0)": [77, 77, 77, 77, 105, 105, 105, 105, 128, 128, 128, 128, 150, 150, 150, 150, 173, 173, 173, 173, 216, 216, 216, 216, 221, 221, 221, 221, 260, 260, 260, 260, 315, 315, 315, 315, 338, 338, 338, 338, 349, 349, 349, 349, 378, 378, 378, 378, 411, 411, 411, 411, 433, 433, 433, 433, 505, 505, 505, 505, 537, 537, 537, 537, 755, 755, 755, 755, 807, 807, 807, 807, 926, 926, 926, 926, 944, 944, 944, 944, 1064, 1064, 1064, 1064], "q = (1/2, 1/2, 1/2)": [79, 79, 79, 79, 96, 96, 96, 96, 138, 138, 138, 138, 148, 148, 148, 148, 170, 170, 170, 170, 207, 207, 207, 207, 225, 225, 225, 225, 266, 266, 266, 266, 310, 310, 310, 310, 339, 339, 339, 339, 357, 357, 357, 357, 378, 378, 378, 378, 391, 391, 391, 391, 433, 433, 433, 433, 508, 508, 508, 508, 540, 540, 540, 540, 755, 755, 755, 755, 807, 807, 807, 807, 924, 924, 924, 924, 944, 944, 944, 944, 1063, 1063, 1063, 1063]}, "dispersion_cm-1": {"(ζ, 0, 0)": {"ζ = 0": [-40, 0, 0, 0, 61, 63, 91, 104, 104, 113, 119, 121, 133, 136, 137, 144, 146, 169, 178, 190, 191, 196, 204, 207, 218, 240, 251, 254, 266, 267, 270, 271, 276, 279, 283, 291, 313, 315, 334, 352, 357, 369, 373, 374, 388, 391, 393, 394, 397, 410, 412, 435, 455, 458, 458, 469, 472, 473, 474, 484, 512, 522, 533, 535, 740, 743, 802, 802, 802, 802, 802, 804, 834, 847, 903, 919, 940, 951, 952, 970, 1012, 1064, 1083, 1091], "ζ = 1/4*": [-34, 18, 34, 38, 61, 69, 89, 100, 101, 110, 112, 121, 130, 131, 137, 152, 155, 164, 174, 182, 182, 199, 204, 207, 230, 240, 249, 252, 260, 269, 271, 277, 279, 287, 289, 292, 313, 315, 325, 343, 360, 368, 376, 377, 390, 391, 392, 393, 394, 407, 416, 433, 453, 456, 464, 464, 467, 474, 474, 481, 516, 521, 535, 537, 741, 742, 802, 802, 802, 802, 802, 803, 835, 845, 906, 917, 940, 949, 951, 961, 1031, 1068, 1077, 1087], "ζ = 1/2": [-12, -12, 58, 58, 71, 71, 89, 89, 93, 93, 115, 115, 136, 136, 147, 147, 159, 159, 169, 169, 191, 191, 205, 205, 242, 242, 245, 245, 264, 264, 277, 277, 282, 282, 306, 306, 314, 314, 317, 317, 365, 365, 382, 382, 386, 386, 393, 393, 399, 399, 425, 425, 454, 454, 462, 462, 474, 474, 474, 474, 520, 520, 539, 539, 741, 741, 802, 802, 802, 802, 803, 803, 840, 840, 912, 912, 942, 942, 954, 954, 1058, 1058, 1078, 1078]}, "(0, ζ, 0)": {"ζ = 0": [-40, 0, 0, 0, 61, 63, 91, 104, 104, 113, 119, 121, 133, 136, 137, 144, 146, 170, 175, 178, 191, 196, 204, 218, 236, 240, 251, 254, 266, 267, 271, 276, 279, 283, 288, 291, 313, 315, 334, 352, 357, 364, 369, 378, 388, 391, 393, 394, 397, 410, 412, 432, 455, 458, 469, 472, 473, 474, 484, 512, 522, 531, 532, 535, 740, 743, 764, 802, 802, 802, 802, 804, 847, 903, 912, 940, 951, 952, 962, 978, 1012, 1016, 1083, 1091], "ζ = 1/4*": [37, 42, 62, 80, 89, 93, 95, 114, 116, 123, 123, 124, 125, 147, 151, 164, 166, 168, 170, 177, 190, 196, 203, 207, 228, 231, 238, 247, 254, 267, 275, 286, 288, 294, 294, 306, 308, 312, 331, 353, 362, 362, 363, 368, 381, 382, 396, 400, 402, 405, 405, 427, 431, 448, 449, 450, 488, 497, 508, 517, 520, 533, 533, 538, 743, 745, 759, 782, 803, 804, 807, 807, 877, 912, 922, 938, 950, 951, 965, 977, 1013, 1015, 1083, 1089], "ζ = 1/2": [71, 71, 84, 84, 92, 92, 110, 110, 126, 126, 142, 142, 146, 146, 166, 166, 170, 170, 187, 187, 191, 191, 197, 197, 221, 221, 228, 228, 260, 260, 278, 278, 299, 299, 306, 306, 327, 327, 337, 337, 356, 356, 368, 368, 377, 377, 379, 379, 404, 404, 421, 421, 430, 430, 436, 436, 499, 499, 517, 517, 530, 530, 540, 540, 751, 751, 757, 757, 806, 806, 807, 807, 919, 919, 937, 937, 942, 942, 972, 972, 1014, 1014, 1086, 1086]}, "(0, 0, ζ)": {"ζ = 0": [-40, 0, 0, 0, 61, 63, 91, 104, 104, 113, 119, 122, 133, 136, 138, 144, 146, 169, 175, 178, 191, 196, 204, 207, 218, 236, 252, 254, 266, 266, 267, 272, 276, 279, 283, 291, 313, 313, 315, 334, 352, 357, 369, 374, 388, 391, 393, 394, 397, 412, 432, 447, 455, 458, 458, 469, 472, 473, 484, 485, 522, 532, 534, 535, 743, 764, 802, 802, 802, 802, 802, 804, 847, 848, 912, 940, 951, 952, 956, 962, 1012, 1016, 1085, 1091], "ζ = 1/4*": [-42, 21, 33, 37, 40, 80, 94, 102, 104, 110, 115, 117, 130, 132, 143, 144, 148, 171, 175, 182, 186, 195, 206, 208, 224, 238, 251, 251, 258, 262, 265, 272, 280, 282, 288, 291, 313, 315, 317, 330, 355, 357, 364, 379, 380, 391, 393, 394, 403, 412, 432, 440, 454, 457, 463, 467, 467, 474, 481, 481, 524, 528, 539, 543, 746, 761, 802, 802, 802, 802, 802, 803, 847, 848, 917, 938, 949, 950, 957, 962, 1013, 1015, 1086, 1090], "ζ = 7/24*": [-42, -1, 39, 44, 46, 79, 91, 103, 104, 109, 112, 117, 132, 132, 144, 145, 147, 169, 176, 184, 185, 195, 207, 208, 226, 238, 250, 250, 257, 262, 264, 271, 281, 284, 289, 291, 313, 316, 318, 328, 356, 357, 362, 377, 381, 390, 393, 393, 404, 412, 433, 439, 454, 457, 464, 466, 466, 474, 480, 480, 524, 527, 541, 544, 747, 760, 802, 802, 802, 802, 802, 803, 847, 848, 919, 938, 949, 949, 957, 962, 1013, 1015, 1086, 1089], "ζ = 1/2": [-38, -38, 64, 64, 68, 68, 81, 81, 111, 111, 113, 113, 138, 138, 138, 138, 158, 158, 181, 181, 191, 191, 208, 208, 235, 235, 249, 249, 257, 257, 263, 263, 286, 286, 292, 292, 317, 317, 319, 319, 358, 358, 365, 365, 387, 387, 393, 393, 410, 410, 434, 434, 455, 455, 463, 463, 472, 472, 476, 476, 525, 525, 546, 546, 753, 753, 802, 802, 802, 802, 803, 803, 847, 847, 930, 930, 947, 947, 960, 960, 1014, 1014, 1088, 1088]}}, "density_of_states": {"bin_width_cm-1": 100, "percent_of_modes": [8, 18, 15, 17, 11, 7, 0, 5, 7, 8, 5], "percent_imaginary": 0.3}, "mean_frequency_cm-1": null, "zero_point_energy_meV_per_atom": null, "vibrational_entropy_J_per_K_mol_atoms": null, "isochoric_heat_capacity_J_per_K_mol_atoms": null}, "structure": {"cell": {"a": 7.812, "b": 6.337, "c": 7.328}, "sites": [["V", "4c", 0.1714, 0.25, 0.2364], ["As", "4c", 0.3805, 0.25, 0.6184], ["O", "4c", 0.0632, 0.25, 0.0027], ["O", "4c", 0.2016, 0.25, 0.4871], ["O", "4c", 0.3627, 0.25, 0.1696], ["O", "8d", 0.1207, 0.5401, 0.2572]], "relaxed_in": "r²SCAN", "starting_structure": "a calculated one from the Materials Cloud three-dimensional crystals database, as copied in the data set Massive Atomic Diversity"}, "ground_state": {"method": "r²SCAN", "program": "our DFT code", "energy_above_hull_meV_per_atom": 0, "magnetic_order": "none"}, "notes_on_the_results": {"notes": ["There are imaginary modes at 4 of the 8 wavevectors that were calculated. The lowest calculated mode is 40i cm⁻¹ at Γ. It has 85% of its kinetic energy on O and 15% on As. O moves furthest. So the crystal would distort at 0 K, unless zero-point motion prevents it. Heat can make such a structure stable, which harmonic phonons can't show.", "The optical frequencies at Γ are without the shift of the longitudinal modes, which takes none above the highest.", "The sums over the modes don't count as values, since they need every mode to be real. With every imaginary mode, which is 0.3% of all, taken as a real one of the same size, the sums over the zone give a mean frequency of 430 cm⁻¹, a zero-point energy of 79.9 meV per atom, and at 298 K an entropy of 18.5 and a heat capacity of 17.5 J/(K·mol of atoms). The lowest gap in the spectrum runs from 549 to 738 cm⁻¹."]}, "run_times": {"this_property": ["Our DFT code, r²SCAN single point, 110 runs: from 14 s (28 atoms, 96 k-points) to 2.0 min (56 atoms, 48 k-points) on 16 vCPUs, summing to 1.7 h.", "Our DFT code, r²SCAN DFPT permittivity and Born charges with their ground state (28 atoms, 48 k-points, further k-points of its own for the field's response): 43 s on 16 vCPUs (AMD EPYC).", "phonopy, phonon spectrum and thermal properties from given force constants (28 atoms): 17 s on 4 vCPUs (Intel Xeon).", "phonopy, phonon density of states from given force constants (28 atoms): 3 s on 4 vCPUs (Intel Xeon).", "phonopy, phonon dispersion from given force constants (28 atoms): 2 s on 4 vCPUs (Intel Xeon).", "Together these used 28 vCPU-hours."]}}